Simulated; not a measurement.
{"series": "CH3NC(CH2)N*, on the clean faces of conductors", "what_changes": "the face", "about": "These values are gathered from the members' own records, and the series may have further members that aren't given here. A pair of members is compared in the methods that have both. The methods disagree on it if two put it in opposite orders, each by more than any stated margin, and it's otherwise too close to tell if one is within that margin. Signs are counted likewise. A percentage is null where the mean size is within the margin. Agreement between methods doesn't show that they're right.", "quantities": [{"quantity": "the energy of 3 CH4(g) + 2 NH3(g) → CH3NC(CH2)N* + 6.5 H2(g), in eV", "methods_and_checks": ["Plane-wave PAW DFT. rev-vdW-DF2 made the structures and vibrations, from starts that learned potentials proposed, and r²SCAN+rVV10, optB88-vdW and RPBE are single points on those structures. optB88-vdW is close kin to rev-vdW-DF2, so their agreement shows little, and RPBE has no dispersion, so it binds large fragments too weakly. A star marks what is adsorbed. Each fragment is alone in its cell on a clean face, where a film that grows is crowded and rough. Energies are electronic, with no zero-point energy unless they say so. Against 9 binding energies of H, O and small molecules on Ru, Rh and Ir, derived from measurements, the mean absolute error was 0.33 eV (29% of the mean size) in rev-vdW-DF2, 0.49 (43%) in r²SCAN+rVV10, 0.33 (29%) in optB88-vdW and 0.29 (25%) in RPBE. In rev-vdW-DF2, all of them were too strong. RPBE's error is mostly that of NH₃ and two alkanes, which it binds too weakly or not at all. In rev-vdW-DF2, 7 differences between them of over 0.2 eV (0.61 on average) were 25% off, and 100% had the right sign. So rev-vdW-DF2 missed our pass mark (0.2 eV and 25%, with differences under 50% off and 85% right in sign). Trends between faces are barely tested. No measured case had a halogen, a precursor or a large ligand, or was on Mo or a compound."], "members": [{"member": "NiAl(100)", "rev-vdW-DF2": 0.9, "r²SCAN+rVV10": 1.25, "optB88-vdW": 0.67, "RPBE": 2.57}, {"member": "NiSi₂(111)", "rev-vdW-DF2": 3.21, "r²SCAN+rVV10": 3.67, "optB88-vdW": 3.06, "RPBE": 4.89}, {"member": "RuAl(100)", "rev-vdW-DF2": 1.91, "r²SCAN+rVV10": 2.5, "optB88-vdW": 1.7, "RPBE": 3.51}, {"member": "η₂-CuAl(001)", "rev-vdW-DF2": 2.05, "r²SCAN+rVV10": 2.52, "optB88-vdW": 1.8, "RPBE": 3.74}, {"member": "θ-CuAl₂(101)", "rev-vdW-DF2": 2.64, "r²SCAN+rVV10": 3.1, "optB88-vdW": 2.42, "RPBE": 4.49}], "agreement": {"margin": 0.05, "all methods but RPBE": {"on_each_member's_sign": {"agree": 5, "disagree": 0}, "on_each_pair's_order": {"agree": 9, "disagree": 0, "too_close_to_tell": 1}}, "all methods": {"on_each_member's_sign": {"agree": 5, "disagree": 0}, "on_each_pair's_order": {"agree": 9, "disagree": 0, "too_close_to_tell": 1}}, "r²SCAN+rVV10 against rev-vdW-DF2": {"on_each_member's_sign": {"agree": 5, "disagree": 0}, "on_each_pair's_order": {"agree": 9, "disagree": 0, "too_close_to_tell": 1}, "mean_difference": 0.466, "mean_absolute_difference_as_percent_of_the_mean_size": 21.8, "mean_absolute_difference_in_changes_between_members_as_percent_of_their_mean_size": 9.2}, "optB88-vdW against rev-vdW-DF2": {"on_each_member's_sign": {"agree": 5, "disagree": 0}, "on_each_pair's_order": {"agree": 10, "disagree": 0}, "mean_difference": -0.212, "mean_absolute_difference_as_percent_of_the_mean_size": 9.9, "mean_absolute_difference_in_changes_between_members_as_percent_of_their_mean_size": 4.1}, "RPBE against rev-vdW-DF2": {"on_each_member's_sign": {"agree": 5, "disagree": 0}, "on_each_pair's_order": {"agree": 10, "disagree": 0}, "mean_difference": 1.7, "mean_absolute_difference_as_percent_of_the_mean_size": 79.3, "mean_absolute_difference_in_changes_between_members_as_percent_of_their_mean_size": 9.7}}}]}